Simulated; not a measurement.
{"formula": "CrSnSe3", "space_group": "P2_1/m", "property": "orbital make-up of the electronic states", "method": {"name": "r²SCAN+rVV10, with Löwdin's projections of the states", "program": "our DFT code", "known_error": "In our tests on 61 crystals, our DFT code and VASP agreed within 0.05 eV on a centre and 1 point on a share nine times in ten, but another choice of orbitals often changes a share by 10 to 60% of itself, and typically moves a centre by 0.1 eV, or by 0.3 for an early metal's d and 0.7 for a metal's p."}, "notes": ["Our DFT code projects the states on free atoms' orbitals, made orthogonal by Löwdin's method, and our own script averages over energy, so counts and shares are approximate.", "A shell's centre is the mean energy of the middle 80% of its filled states, over all its element's atoms, and its marks are the means around their 10% and 90% points. Its count includes its share of the bonds, so a formally empty shell has one too.", "Energies are from the Fermi level, and states are counted down to −17 eV. A shell may have gaps between its marks, so its centre is a mean and needn't be a level. Weight in a distant band can pull a mark far out, and the centre too.", "Densities of states are of both spins, and are converged to about 5%, except beside narrow peaks and in dips. Those at the Fermi level are averaged over about 0.1 eV, so beside a steep edge they take in its tail.", "The rest of the states lies in shells that aren't named, such as most elements' outer s, or in no orbital, as between the atoms. Most metals' empty p shells aren't projected on, so their neighbours' counts and shares take in part of that weight.", "These states are calculated without spin–orbit coupling, which would split Se 4p and Sn 5p.", "The remaining notes are on the crystal's structure and ground state.", "Without a U, r²SCAN+rVV10 can turn an insulating sulfide or selenide with moments into a metal, as r²SCAN did GaV₄S₈ in our tests, though most such metals had no gap in HSE06 either.", "r²SCAN+rVV10 can give a metal moments that are too large, or that the real one lacks, and can choose the wrong order."], "structure": {"cell": {"a": 6.701, "b": 3.796, "c": 9.208, "beta": 89.25}, "sites": [["Cr", "2e", 0.0767, 0.25, 0.3313], ["Sn", "2e", 0.4257, 0.25, 0.7038], ["Se", "2e", 0.0627, 0.25, 0.8197], ["Se", "2e", 0.3756, 0.25, 0.1579], ["Se", "2e", 0.7732, 0.25, 0.5095]], "relaxed_in": "r²SCAN+rVV10", "starting_structure": "a calculated one from the Alexandria database"}, "values": {"filled_shells": {"Cr 3d": {"electrons_per_atom": 4.7, "centre_eV": -2.45, "lower_mark_eV": -4.9, "upper_mark_eV": -1.3}, "Sn 5s": {"electrons_per_atom": 1.6, "centre_eV": -6.79, "lower_mark_eV": -11.7, "upper_mark_eV": -1.0}, "Sn 5p": {"electrons_per_atom": 1.9, "centre_eV": null, "lower_mark_eV": null, "upper_mark_eV": -1.6}, "Se 4p": {"electrons_per_atom": 4.5, "centre_eV": -3.18, "lower_mark_eV": -5.8, "upper_mark_eV": -1.3}}, "states_at_the_fermi_level_per_eV_per_atom": 0.17, "mean_states_per_eV_per_atom_in_ranges_from_the_fermi_level": {"−1.5 to 0 eV": 0.41, "−0.3 to 0 eV": 0.19, "0 to 0.3 eV": 0.13, "0 to 1.5 eV": 0.37}, "shares_at_the_fermi_level_percent": {"Se 4p": 51, "Sn 5s": 20, "Cr 3d": 14, "Sn 5p": 8, "the rest": 6}, "states_at_the_fermi_level_per_eV_per_atom_of_its_element": {"Cr 3d": 0.12, "Sn 5s": 0.17, "Sn 5p": 0.071, "Se 4p": 0.15}}, "ground_state": {"method": "r²SCAN+rVV10", "program": "our DFT code", "energy_above_hull_meV_per_atom": 39, "magnetic_order": "antiferromagnetic"}, "notes_on_the_results": {"notes": ["Part of Sn 5p lies far down, among the s bands, which pull its lower mark down to −13.6 eV, and can pull its centre too, which comes out at −5.42 eV, so neither is given as a value.", "Within 1.5 eV of the Fermi level the density of states, per eV and atom and averaged over about 0.1 eV, is highest (1.08) at the lower end of that range. Within 1.5 eV of the Fermi level it is lowest (0.12) at +0.20 eV."]}, "run_times": {"this_property": ["Our DFT code, r²SCAN+rVV10 single point with density of states (10 atoms, 216 k-points, 1,190-point k-mesh for the density of states, spin-polarised): 2.6 min on 16 vCPUs (AMD EPYC)."]}}